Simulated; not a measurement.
{"formula": "Y6ScS8", "space_group": "Fm-3m", "property": "relaxed structure and formation energy", "method": {"name": "r²SCAN", "program": "dft", "known_error": "On compounds other than oxides and halides in our tests, it missed measured formation enthalpies by 0.06 eV per atom and volumes by 1.6% on average. Its competing phases and elements may have used one too. Put on one zero, their energies agreed within 0.13 meV per atom in nine of ten, but about one magnetic run in fifty ended in another state."}, "notes": ["A learned potential took the relaxation's first steps, and DFT finished it. No distortion of lower symmetry was looked for, except any that an order of spins or orbitals brings, so the crystal may be unstable against one.", "The hull is built from a list of measured and predicted phases of these elements, in the same method. Most of those were relaxed by a learned potential and then loosely by DFT, which in a few left the potential's cell as it was.", "In our tests the cohesive energies of 22 transition metals missed by 0.4 eV per atom on average, and a compound carries its elements' errors in proportion.", "The states at the Fermi level are averaged over about 0.1 eV.", "A label such as S1 counts that element's sites, in the structure's order.", "The formation energy is relative to hcp Y (ferromagnetic in r²SCAN, unlike the real metal; the moments lower that metal by about 40 meV per Y atom), hcp Sc (ferromagnetic in r²SCAN, unlike the real metal; the moments lower that metal by about 40 meV per Sc atom) and orthorhombic S₈.", "Our list of phases has no other structure of this formula, so none was compared."], "structure": {"cell": {"a": 10.979}, "sites": [["Y", "24d", 0, 0.25, 0.25], ["Sc", "4a", 0, 0, 0], ["S", "8c", 0.25, 0.25, 0.25], ["S", "24e", 0.2419, 0, 0]], "relaxed_in": "r²SCAN", "before_relaxation": {"source": "a calculated one from the Alexandria database", "space_group": "Fm-3m", "cell": {"a": 11.007}, "sites": [["Y", "24d", 0, 0.25, 0.25], ["Sc", "4a", 0, 0, 0], ["S", "8c", 0.25, 0.25, 0.25], ["S", "24e", 0.2425, 0, 0]]}}, "values": {"formation_energy_eV_per_atom": -2.326, "energy_above_hull_meV_per_atom": 0, "cohesive_energy_eV_per_atom": 5.82, "band_gap_eV": 0.0, "states_at_fermi_level_per_eV_per_atom": 0.36, "unenhanced_sommerfeld_coefficient_mJ_per_K2_per_mol_of_atoms": 0.85, "density_g_per_cm3": 4.19, "volume_Å3_per_atom": 22.06, "magnetic_order": "none", "dimensions_of_bonding": 3, "is_polar": false, "nearest_neighbours_Å": {"Sc–S": 2.66, "Y–S": 2.74}, "neighbours": {"Y": "6 S (2 at 2.74 and 4 at 2.75 Å) [YS₆ octahedron, angles 86 to 94°]", "Sc": "6 S at 2.66 Å [ScS₆ octahedron]", "S1": "6 Y at 2.74 Å", "S2": "1 Sc at 2.66 Å and 4 Y at 2.75 Å"}, "shortest_distances_of_other_pairs_Å": {"Y–Y": 3.88, "Y–Sc": 3.88}, "lowest_mixture_of_other_formulas": [{"formula": "Y7S8", "space_group": "Fm-3m", "share_of_atoms": 0.5, "formation_energy_eV_per_atom": -2.345, "structure_is_by_analogy": true}, {"formula": "Y5S6", "space_group": "C2/m", "share_of_atoms": 0.367, "formation_energy_eV_per_atom": -2.368, "structure_is_from": "Alexandria"}, {"formula": "ScS", "space_group": "P6_3/mmc", "share_of_atoms": 0.133, "formation_energy_eV_per_atom": -2.123, "structure_is_by_analogy": true}], "energy_above_that_mixture_meV_per_atom": -2}, "notes_on_the_results": {"notes": ["Through its 6 S, Y shares edges with 8 Y and 2 Sc, and corners with 6 Y (Y–S–Y 176 to 180°). Through its 6 S, Sc shares edges with 12 Y.", "The relaxed crystal is itself among the listed phases, one from Alexandria.", "No lower state came from starting with parallel or opposed spins."]}, "run_times": {"relaxation_and_ground_state": ["The learned potential PET-MAD, first guess at the structure, which DFT may not use (15 atoms): 12 s on 4 vCPUs (AMD EPYC).", "r²SCAN single point, 7 runs (15 atoms): from 8 s (5×5×5 k-mesh, light settings) to 16 s (5×5×5 k-mesh, spin-polarised, light settings) on 4 vCPUs (AMD EPYC), summing to 81 s.", "r²SCAN single point, 2 runs (30 atoms, 64 k-points, spin-polarised, light settings): 12 to 16 s each on 16 vCPUs (AMD EPYC).", "r²SCAN relaxation (15 atoms, 5×5×5 k-mesh, 4 steps): 8 s on 16 vCPUs (AMD EPYC).", "r²SCAN single point with band energies (15 atoms, 5×5×5 k-mesh, bands at 47 k-points): 8 s on 16 vCPUs (AMD EPYC).", "Together these used 18 vCPU-minutes."]}}